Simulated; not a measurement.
{"formula": "Sb2S3", "space_group": "Pnma", "property": "point defect", "of": {"defect": "interstitial H"}, "method": {"name": "HSE06 supercell at one k-point, with the atoms relaxed from where r²SCAN+rVV10 left them after a search in PBEsol, and corrected for its size, with r²SCAN+rVV10's changes of energy in a larger supercell of 120 atoms", "program": "VASP 6.6.1, with our DFT code for the band gap and the permittivities, and pydefect 0.10.1 for the correction", "known_error": "Hydrogen's levels were 0.09 eV from measured ones on average in eight semiconductors; those tests had no larger supercell and no relaxation in the hybrid."}, "notes": ["Charges from +1 to −1 were calculated, in a supercell of 60 atoms whose images lie 11.2 Å apart. There, at one mean-value k-point, away from Γ, VASP relaxed 26 defect structures with PBEsol, and then, with r²SCAN+rVV10, the best at each charge that the defect held. A relaxation stops, often at its first step in the second functional, once it is predicted to gain under 4 meV more in the first or 8 meV in the second, and that gain is counted. One that runs out of steps may have up to 50 meV left. The size correction (after Kumagai and Oba) uses a static permittivity of 11 to 123 by axis.", "Only its likeliest places were calculated, so a lower one may have been missed. Only the nearest neighbours are listed, so longer bonds may be left out.", "The remaining notes are on the crystal's structure and ground state.", "The gap in r²SCAN+rVV10 is typically 20 to 30% too narrow, by our tests."], "caution": "The crystal's structure or ground state is in some doubt; see the notes after the results.", "structure": {"cell": {"a": 11.479, "b": 3.842, "c": 11.215}, "sites": [["Sb", "4c", 0.0289, 0.25, 0.1732], ["Sb", "4c", 0.3526, 0.25, 0.965], ["S", "4c", 0.0496, 0.25, 0.6223], ["S", "4c", 0.2045, 0.25, 0.3091], ["S", "4c", 0.376, 0.25, 0.5608]], "relaxed_in": "r²SCAN+rVV10", "starting_structure": "a calculated one from the Materials Project"}, "values": {"host_band_gap_eV": 1.83, "stable_charges": [1, -1], "transition_levels": [{"charges": "+1/-1", "above_valence_band_eV": 1.37, "below_conduction_band_eV": 0.46}]}, "ground_state": {"method": "r²SCAN+rVV10", "program": "our DFT code", "energy_above_hull_meV_per_atom": 0, "magnetic_order": "none"}, "notes_on_the_results": {"notes": ["VASP then relaxed the perfect cell and two of the defect's structures in HSE06, on the same lattice but without dispersion forces. The perfect cell's atoms moved by up to 0.04 Å, which gained 0.25 eV, and the defect's structures were given the same moves beforehand. The valence-band top is the perfect cell's highest level, moved by r²SCAN's step from its k-point to the true top. The gap of 1.83 eV is HSE06's by our DFT code on r²SCAN's structure, plus the 0.01 eV by which relaxing widened it at the cell's k-point. These values leave out spin–orbit coupling, which narrows the ground state's gap by 0.05 eV.", "With r²SCAN+rVV10, VASP also relaxed the states that are stable or nearly so in a larger supercell, of 120 atoms whose images lie 16.0 Å apart, and corrected them likewise. That changed their energies by −0.02 eV at +1 and +0.06 eV at −1. HSE06 wasn't run in that cell, and its energies at those charges are given the same changes.", "As the Fermi level rises through the gap, the defect's charge goes from +1 to −1. (+1/−1) lies 1.37 eV above the valence-band top and 0.46 eV below the conduction-band bottom. It takes more than one electron at once (negative U), and there the charge 0 lies 0.46 eV higher by a hydrogen-like estimate.", "Counting from the valence-band top, the study from r²SCAN+rVV10's energies, in HSE06's gap of 1.82 eV on r²SCAN's structure, has (+1/−1) at 1.27 eV.", "At a charge of +1, it has 1 S at 1.34 Å. At a charge of −1, it has 1 Sb at 1.74 Å, and one Sb atom has moved 0.9 Å towards it.", "The defect's own relaxation in HSE06 gained 0.02 eV at +1 and 0.06 eV at −1.", "From H₂ gas at 1000 K and 1 bar, whatever else that would form, H⁺ costs −0.14 eV with the Fermi level at the valence-band top.", "The remaining notes are on the crystal's structure and ground state.", "The crystal's relaxation began in space group Pmn2_1 with 20 atoms in the primitive cell, and ended within 0.03 Å of the higher symmetry of space group Pnma.", "Only estimates put some other structures of this formula higher, so one may still be lower. They rest partly on a stored DFT result in ABINIT's r²SCAN, shifted by a fit to the scale of our DFT code's r²SCAN+rVV10, and partly on a structure that a learned potential relaxed, and DFT didn't."]}, "run_times": {"this_property": ["Our DFT code, r²SCAN single point, 2 runs (20 atoms): 13 s (20 k-points) and 20 s (90 k-points) on 4 vCPUs (AMD EPYC).", "Our DFT code, r²SCAN single point with band energies (20 atoms, 20 k-points, bands at 59 k-points): 11 s on 16 vCPUs (AMD EPYC).", "Our DFT code, r²SCAN single point with band energies, 5 runs (20 atoms): from 13 s (20 k-points, bands at 4 k-points) to 18 s (48 k-points, bands at 4 k-points) on 4 vCPUs (AMD EPYC), summing to 80 s.", "Our DFT code, HSE06 single point with band energies (20 atoms, 32 k-points, bands at 2 k-points): 1.9 min on 32 vCPUs (AMD EPYC).", "Our DFT code, r²SCAN DFPT Γ-point phonons, permittivity and Born charges with their ground state (20 atoms, 32 k-points, 32-point k-mesh for the density and further k-points of its own for the field's response): 2.4 min on 16 vCPUs (AMD EPYC).", "Our DFT code, r²SCAN DFPT Γ-point phonons with their ground state (20 atoms, 126 k-points): 2.1 min on 16 vCPUs (AMD EPYC).", "pydefect, finite-size charge corrections, 30 runs: 2 to 3 s each on 4 vCPUs (AMD EPYC), summing to 67 s.", "Its runs, timed or not, include those on the perfect crystal, and the semilocal search for the defect's structures."]}}